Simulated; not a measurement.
{"formula": "Hf3Zr3CuSb2", "space_group": "P-62m", "property": "orbital make-up of the electronic states", "method": {"name": "r²SCAN, with Löwdin's projections of the states", "program": "our DFT code", "known_error": "In our tests on 61 crystals, our DFT code and VASP agreed within 0.05 eV on a centre and 1 point on a share nine times in ten, but another choice of orbitals often changes a share by 10 to 60% of itself, and typically moves a centre by 0.1 eV, or by 0.3 for an early metal's d and 0.7 for a metal's p."}, "notes": ["Our DFT code projects the states on free atoms' orbitals, made orthogonal by Löwdin's method, and our own script averages over energy, so counts and shares are approximate.", "A shell's centre is the mean energy of the middle 80% of its filled states, over all its element's atoms, and its marks are the means around their 10% and 90% points. Its count includes its share of the bonds, so a formally empty shell has one too.", "Energies are from the Fermi level, and states are counted down to −12 eV, or −17 for Hf 5d, Zr 4d, Sb 5s and Sb 5p. A shell may have gaps between its marks, so its centre is a mean and needn't be a level. Weight in a distant band can pull a mark far out, and the centre too.", "Densities of states are of both spins, and are converged to about 5%, except beside narrow peaks and in dips. Those at the Fermi level are averaged over about 0.1 eV, so beside a steep edge they take in its tail.", "The rest of the states lies in shells that aren't named, such as most elements' outer s, or in no orbital, as between the atoms. Most metals' empty p shells aren't projected on, so their neighbours' counts and shares take in part of that weight.", "These states are calculated without spin–orbit coupling, which would split Hf 5d and Sb 5p."], "structure": {"cell": {"a": 7.693, "c": 3.725}, "sites": [["Hf", "3f", 0.4009, 0, 0], ["Zr", "3g", 0.7568, 0, 0.5], ["Cu", "1a", 0, 0, 0], ["Sb", "2d", "1/3", "2/3", 0.5]], "relaxed_in": "r²SCAN", "starting_structure": "a calculated one from the Open Quantum Materials Database"}, "values": {"filled_shells": {"Hf 5d": {"electrons_per_atom": 3.2, "centre_eV": -1.77, "lower_mark_eV": -5.4, "upper_mark_eV": -0.3}, "Zr 4d": {"electrons_per_atom": 3.2, "centre_eV": -1.67, "lower_mark_eV": -4.4, "upper_mark_eV": -0.3}, "Cu 3d": {"electrons_per_atom": 9.5, "centre_eV": -3.78, "lower_mark_eV": -4.1, "upper_mark_eV": -3.2}, "Sb 5s": {"electrons_per_atom": 1.4, "centre_eV": -10.41, "lower_mark_eV": -11.1, "upper_mark_eV": -7.7}, "Sb 5p": {"electrons_per_atom": 3.6, "centre_eV": -3.8, "lower_mark_eV": -5.5, "upper_mark_eV": -1.6}}, "states_at_the_fermi_level_per_eV_per_atom": 0.83, "mean_states_per_eV_per_atom_in_ranges_from_the_fermi_level": {"−1.5 to 0 eV": 0.98, "−0.3 to 0 eV": 0.81, "0 to 0.3 eV": 0.58, "0 to 1.5 eV": 0.71}, "shares_at_the_fermi_level_percent": {"Zr 4d": 50, "Hf 5d": 34, "Cu 3d": 5, "Sb 5p": 3, "the rest": 8}, "states_at_the_fermi_level_per_eV_per_atom_of_its_element": {"Hf 5d": 0.85, "Zr 4d": 1.25, "Cu 3d": 0.34, "Sb 5s": 0.013, "Sb 5p": 0.096}}, "ground_state": {"method": "r²SCAN", "program": "our DFT code", "energy_above_hull_meV_per_atom": 96, "magnetic_order": "none"}, "notes_on_the_results": {"notes": ["Within 1.5 eV of the Fermi level the density of states, per eV and atom and averaged over about 0.1 eV, is highest (1.56) at −0.70 eV. It stays above half of that from −1.48 to −0.48 eV. Within 1.5 eV of the Fermi level it is lowest (0.36) at +0.50 eV.", "The remaining notes are on the crystal's structure and ground state.", "The crystal lies 96 meV per atom above another structure of this formula, one from OQMD in space group P-62m too but with its atoms arranged differently."]}, "run_times": {"this_property": ["Our DFT code, r²SCAN single point with density of states (9 atoms, 360 k-points, 1,800-point k-mesh for the density of states): 73 s on 16 vCPUs (Intel Xeon)."]}}